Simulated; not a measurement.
{"formula": "Y5GaAl4", "space_group": "P4/mmm", "property": "optical response and colour of a metal", "method": {"name": "r²SCAN", "program": "dft", "known_error": "In our tests on 21 metals, its reflectance near 633 nm missed the measured one by 4 percentage points in the median, but by 19 to 28 in copper, TiN and AuAl₂, and in an earlier test by 38 in VN."}, "notes": ["The spectrum is that of independent particles, without local fields or spin–orbit coupling. The free electrons' damping isn't calculated, but taken as 0.1 eV. The transitions between bands are smeared by 0.1 eV, and their lifetimes, which would smooth peaks and dips, are left out.", "A reflectance is a flat surface's at normal incidence, and the colour is that of its mirror reflection in daylight. They and ε are means over polarisations. The film is free-standing and has that mean ε, and the sunlight is AM1.5G. The sphere is far smaller than the wavelength, and a value for a range is a mean over photon energy.", "The lowest plasmon is taken as the first energy at which ε₁ rises through zero with an ε₂ under 2, or under 5 if that zero is sharp. The strongest peak of energy loss can lie far higher. Over 8 eV ε₁ often grazes zero, so the plasmon can be many eV wide, and another zero could have counted. Its energy hasn't been tested against measurement."], "structure": {"cell": {"a": 3.59, "c": 18.04}, "sites": [["Y", "1a", 0, 0, 0], ["Y", "2g", 0, 0, 0.2005], ["Y", "2g", 0, 0, 0.4021], ["Ga", "1d", 0.5, 0.5, 0.5], ["Al", "2h", 0.5, 0.5, 0.1003], ["Al", "2h", 0.5, 0.5, 0.3009]], "relaxed_in": "r²SCAN", "starting_structure": "a calculated one from the Alexandria database"}, "values": {"unscreened_plasma_energy_of_free_electrons_eV": 3.67, "least_unscreened_plasma_energy_over_polarisations_eV": 3.29, "polarisation_of_plasmon_and_onset": "across c", "lowest_plasmon_eV": 13.71, "interband_onset_eV": null, "reflectance_percent": {"450 nm": 60, "550 nm": 63, "633 nm": 62, "650 nm": 62}, "permittivity_at_633_nm": {"ε1": -1.7, "ε2": 32}, "interband_ε2": {"0.5 eV": 8.2, "0.75 eV": 9.2, "1 eV": 16, "1.25 eV": 31, "1.5 eV": 42, "2 eV": 31, "3 eV": 15, "5 eV": 4.3}, "plasmonic_quality_−ε1/ε2_at_633_nm": 0.05, "colour_CIELAB": {"L*": 83, "a*": -1, "b*": 1, "C*": 2}, "sunlight_absorbed_by_an_opaque_piece_percent": 41, "daylight_through_a_10_nm_film_percent": 15, "width_of_hyperbolic_range_eV": 0.0, "absorption_of_a_small_sphere_in_water_um2_per_um3": {"400 to 700 nm": 12, "700 to 1350 nm": 2.7}, "mean_interband_ε2_from_800_to_2500_nm": 21}, "ground_state": {"method": "r²SCAN", "program": "dft", "energy_above_hull_meV_per_atom": 60, "magnetic_order": "none"}, "notes_on_the_results": {"notes": ["The free electrons' plasma energy is 3.67 eV (3.8 across c and 3.3 along c). The plasmon is given for light polarised across c, where the crystal conducts best. That polarisation's ε₁ first rises through zero at 0.64 eV, but with an ε₂ of 12 that is too damped to count as a plasmon. The lowest zero that is sharp, or has little loss, is the plasmon at 13.71 eV.", "Up to 8 eV, the mean ε₂ of the transitions between bands has local peaks of 42 at 1.5 eV and 6.7 at 6.7 eV. For light polarised across c, the ε₂ of the transitions between bands is already over 1 at 0.3 eV, the lowest energy that is looked at, so no onset is given. A clear window, in which it stays under 1 just above the plasmon, is looked for only where the plasmon lies under 5 eV.", "The absorption of a small sphere of it in water has no strong, clear peak between 0.5 and 5 eV, but rises to 124 μm² per μm³ by 5 eV. The sphere's plasmon needs ε₁ near −3.5 and a small ε₂."]}, "run_times": {"this_property": ["r²SCAN single point with independent-particle optics (10 atoms, 288 k-points, 134 bands, k·p interpolation between the k-points): 1.9 min on 4 vCPUs (AMD EPYC)."]}}